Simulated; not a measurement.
{"formula": "Sr2RhSbO6", "space_group": "P2_1/c", "property": "point defect", "of": {"defect": "La on Sr's site"}, "method": {"name": "r²SCAN supercell at one k-point, searched from several starting structures in PBEsol, corrected for its size, and set against HSE06's band edges", "program": "VASP 6.6.1, with our DFT code for the band edges and the permittivity, and pydefect 0.10.1 for the correction"}, "notes": ["Charges from +1 to −1 were calculated, in a supercell of 80 atoms whose images lie 11.2 Å apart. There, at one mean-value k-point, away from Γ, VASP relaxed ten defect structures with PBEsol, and then, with r²SCAN, the best at each charge that the defect held. A relaxation stops, often at its first step in the second functional, once it is predicted to gain under 4 meV more in the first or 8 meV in the second, and that gain is counted. One that runs out of steps may have up to 50 meV left. The size correction (after Kumagai and Oba) uses a static permittivity of 14.4 to 15.7 by axis.", "Only the nearest neighbours are listed, so longer bonds may be left out."], "caution": "The crystal's structure or ground state is in some doubt; see the notes after the results.", "values": {"host_band_gap_eV": 2.03, "stable_charges": [1, 0], "transition_levels": [{"charges": "+1/0", "above_valence_band_eV": 1.93, "below_conduction_band_eV": 0.1, "kind": "shallow donor"}], "formation_energy_with_fermi_level_at_valence_band_top_eV": {"+1": -1.08, "0": 0.85}, "formation_energy_with_fermi_level_in_mid_gap_eV": -0.06, "growth_for_these_energies": {"favours_the_defect": "most", "chemical_potentials_from_elements_at_0_K_eV": {"La": -6.98, "Sr": -4.51}, "in_equilibrium_with": ["the phases into which the crystal would decompose, in its place", "elemental Rh", "solid SrRh₂O₄ (structure by analogy)", "solid Sr₆Sb₂O₁₁ (structure by analogy)", "solid Sr₂Sb₂O₇ from the Materials Project", "solid Sr₂LaSbO₆ from the Materials Project"]}}, "structure": {"cell": {"a": 5.649, "b": 5.61, "c": 9.743, "beta": 125.35}, "sites": [["Sr", "4e", 0.2438, 0.0292, 0.7491], ["Rh", "2a", 0, 0, 0], ["Sb", "2d", 0.5, 0, 0.5], ["O", "4e", 0.1867, 0.2125, 0.464], ["O", "4e", 0.253, 0.7211, 0.464], ["O", "4e", 0.3238, 0.0086, 0.255]], "relaxed_in": "r²SCAN", "starting_structure": "a calculated one from the Alexandria database"}, "ground_state": {"method": "r²SCAN", "program": "our DFT code", "energy_above_hull_meV_per_atom": 19, "magnetic_order": "none"}, "notes_on_the_results": {"notes": ["Aligned by the mean electrostatic potential, HSE06's valence-band top lies 1.05 eV below r²SCAN's, and its conduction-band bottom 0.19 eV above r²SCAN's, whose gap is 0.79 eV with the supercell's settings. These values leave out spin–orbit coupling, which narrows the ground state's gap by 0.04 eV. Unless it is said below, a deep level stays put while those edges move, so its depth changes by that edge's shift.", "The level (+1/0) is shallow: no deeper state of its electron was found by a search that began in PBEsol, and a hydrogen-like model with a calculated band mass of 1.7 free-electron masses binds it by roughly 0.099 eV.", "At a charge of +1, it has 9 O at 2.44 to 2.93 Å, where Sr had 9 O at 2.47 to 3.05 Å.", "These energies put the crystal 19 meV per atom above its competing phases of other formulas, which is within the functional's error, so it is taken as level with them, which narrows the chemical potentials' range or fixes them.", "Where La has a partly filled d or f shell, its levels are less sure, since r²SCAN misplaces such a shell. This method can miss carriers that trap themselves on low-spin Co in its oxides, so it may miss one on Rh here, and a shallow level may in truth be deep. At a charge of −1 the extra electrons spread widely from each of the search's usual starting structures that settled in PBEsol, whose conduction band lies too low. So four distorted starting structures were relaxed again at a k-point where that band lies 0.19 eV higher. None gave a settled structure with those electrons localised in the gap. A DX centre isn't ruled out.", "O₂ is taken as no richer than at 1000 K and 1 bar, and all else is at 0 K. With the Fermi level less than 1.08 eV above the valence-band top its energy is below zero, so it would form until it had pushed the Fermi level back.", "The remaining notes are on the crystal's structure and ground state.", "In our tests on compounds of Rh, Ir, Pd, Pt or Au with oxygen or a halogen, so narrow a gap in r²SCAN was typically 45 to 65% narrower than HSE06's, which may itself be too wide."], "on_the_method": {"known_error": "Twenty donors' levels were 0.15 eV from measured ones on average, but the seven deeper than 0.1 eV were 0.4 off and the worst 1.4; formation energies were 0.5 eV off for Schottky and Frenkel pairs, nearly all in halides, and a like calculation of neutral oxygen vacancies was 0.8 eV off."}}, "run_times": {"this_property": ["Our DFT code, r²SCAN single point (20 atoms, 36 k-points): 11 s on 4 vCPUs (Intel Xeon).", "Our DFT code, HSE06 single point with band energies (20 atoms, 75 k-points, bands at 1 k-point): 3.1 min on 16 vCPUs (Intel Xeon).", "Our DFT code, r²SCAN single point with band energies (20 atoms, 80 k-points, bands at 4 k-points): 16 s on 4 vCPUs (Intel Xeon).", "Our DFT code, r²SCAN DFPT Γ-point phonons, permittivity and Born charges with their ground state (20 atoms, 96 k-points, further k-points of its own for the field's response): 2.6 min on 16 vCPUs (Intel Xeon).", "pydefect, finite-size charge corrections, 9 runs: 2 to 3 s each on 4 vCPUs (AMD EPYC), summing to 25 s.", "Its runs, timed or not, include those on the perfect crystal, and any on an element, but not those behind its hull of competing phases."]}}